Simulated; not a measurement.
{"formula": "MgFe3Pd12", "space_group": "P4/mmm", "property": "magnetic ground state among collinear orders", "method": {"name": "r²SCAN", "program": "dft", "known_error": "On metals of V to Ni other than oxides and halides in our tests, it told rightly whether a magnet has a net moment or is an antiferromagnet in 82 of 96, made strong magnets' net moments 14% too large on average, and gave moments to 13 of 22 that have no magnetic order. Its competing phases and elements may have used any of our builds. Put on one zero, their energies agreed within 0.13 meV per atom in nine of ten, but about one magnetic run in fifty ended in another state."}, "notes": ["The moments are spins alone, and a site's is that within a sphere whose radius is about 0.4 of its atom's shortest bond.", "A label such as Fe1 counts that element's sites, in the structure's order.", "Moments that are too large can reverse the polarisation's sign, as they do in iron.", "r²SCAN puts the magnetic metals Cr, Fe and Co too low in energy beside many of their compounds, so one that has been made can seem unstable, most of all where that element is among its competing phases.", "In our tests r²SCAN made most magnetic metals' net moments too large, a few by over half. A weak moment can be several times too large, and even a large one may not be real."], "caution": "Some of these results are doubtful; see the notes after them.", "structure": {"cell": {"a": 3.876, "c": 15.52}, "sites": [["Mg", "1a", 0, 0, 0], ["Fe", "1b", 0, 0, 0.5], ["Fe", "2g", 0, 0, 0.2498], ["Pd", "1c", 0.5, 0.5, 0], ["Pd", "1d", 0.5, 0.5, 0.5], ["Pd", "2h", 0.5, 0.5, 0.2536], ["Pd", "4i", 0, 0.5, 0.1307], ["Pd", "4i", 0, 0.5, 0.3768]], "relaxed_in": "r²SCAN", "starting_structure": "a calculated one from the Alexandria database"}, "values": {"magnetic_order": "ferromagnetic", "kind_of_order_is_decided_in_this_method": true, "net_moment_μB_per_formula_unit": 13.6, "magnetisation_T": 0.68, "site_moments_μB": {"Fe1": 3.55, "Fe2": 3.54, "Pd1": 0.14, "Pd2": 0.37, "Pd3": 0.33, "Pd4": 0.27, "Pd5": 0.36}, "spin_polarisation_at_fermi_level_percent": -50, "list_of_orders": [{"order": "parallel spins", "energy_meV_per_magnetic_atom": 0}, {"order": "spins opposed in none of the Fe1–Fe1 pairs at 3.88 Å, none of the Fe1–Fe2 pairs at 3.88 Å and all of the Fe2–Fe2 pairs at 7.75 Å", "energy_meV_per_magnetic_atom": 19.5}, {"order": "spins opposed in none of the Fe1–Fe1 pairs at 3.88 Å, all of the Fe1–Fe2 pairs at 3.88 Å and none of the Fe2–Fe2 pairs at 7.75 Å", "energy_meV_per_magnetic_atom": 86}, {"order": "spins opposed in all of the Fe1–Fe1 pairs at 3.88 Å, none of the Fe1–Fe2 pairs at 3.88 Å and none of the Fe2–Fe2 pairs at 7.75 Å", "energy_meV_per_magnetic_atom": 139}]}, "ground_state": {"method": "r²SCAN", "program": "dft", "energy_above_hull_meV_per_atom": 4}, "notes_on_the_results": {"notes": ["By their coarse meshes of k-points, the list's energies can be several meV off.", "The polarisation is averaged over about 0.1 eV, and is negative since it favours the minority spin.", "This is the lowest state found from 16 collinear starts. The list's distances and energies, per Fe, are from rougher runs with fewer k-points, on the structure relaxed from parallel spins. With the full k-points, and relaxed only where that promised a gain, the best other state lies 15.0 meV per Fe higher. The list leaves out further states, from +91 up."]}}